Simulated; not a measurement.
{"material": "amorphous HfSnO₄ on GaN", "family": "amorphous insulators on GaN and silicon carbide", "design": {"channel": "GaN", "host": "Hf", "guest": "Sn", "share": 0.5, "nitrogen": 0}, "what": "one cell of amorphous HfSnO₄", "formula": "Hf17Sn17O68", "method": "Quenched from the melt with the learned potential PET-MAD, which also gave the vibrations, and relaxed with its cell in r²SCAN (our DFT code). The gap with vibrations is from one snapshot, so its difference from the gap at rest is noisy. A gap is at Γ. It passes over one filled level for every 20 anions, and up to as many empty ones that are spread over fewer than ten atoms. The optical permittivity is from r²SCAN in VASP.", "check_against_measurements": {"summary": "Barriers for holes were compared with 18 photoemission values from three groups, mostly of simple oxides on GaN. A change of insulator within one group's values was 0.63 eV off, against 1.03 eV for predicting no change, but among the metal oxides alone it was hardly better than predicting no change. Barriers for electrons failed the same check (1.6 eV off, no better than no change), and oxynitrides, the interface's own dipole and the other properties are unchecked.", "properties": {"barrier for holes": {"bar": "missed, with an error in a change of 0.63 eV, where 0.5 was allowed and predicting no change gives 1.03", "least_change_taken_as_resolved": "0.65 eV"}}, "failed": {"barrier for electrons": "an error in a change of 1.63 eV, against a bar of 0.50 and 1.60 for predicting no change"}}, "known_limit": "Against 12 measured cases on GaN and SiC, ten of this method's conduction edges were within about 0.8 eV, as often high as low. MgO's was about 3 eV too low, and that of an oxide of Al and Ti 1.5 eV too high. So a change in the barrier for electrons between insulators was no better than predicting none.", "caveats": ["By our own rule, a cell is partly crystallised if its cations' strongest Bragg peak is over half a perfect crystal's. Glassy ones have 0.15 to 0.4 of it, and some lie between.", "The hybrid's gaps of these glasses can miss those of real films by about 2 eV either way. Silica's is 9.9 eV against a measured 8.9 (Afanas'ev and Stesmans, 2000), and MgO's barriers on GaN are 2.3 eV for holes and 0.1 for electrons, against a measured 1.2 and 2.8 (Supardan and colleagues, 2019)."], "quench_ps": 14.4, "partly_crystallised": false, "density_g_cm3": 7.561, "optical_permittivity_zz": 4.043, "gap_ev": {"r2scan": 2.722, "hse06": 3.765, "dielectric_dependent_pbe0": 4.484, "dielectric_dependent_pbe0_with_vibrations": 4.276}, "cations": {"Hf": {"anions_around": 6.471, "median_bond_angstrom": 2.135}, "Sn": {"anions_around": 5.647, "median_bond_angstrom": 2.057}}, "largest_force_left_ev_angstrom": 0.044, "structure_from_learned_potential": {"lattice_angstrom": [[11.042, 0.0, 0.0], [0.0, 11.042, 0.0], [0.0, 0.0, 11.042]], "sites_fractional": [["Hf", 0.9896, 0.147, 0.7553], ["Hf", 0.7783, 0.1348, 0.989], ["O", 0.291, 0.53, 0.4642], ["O", 0.1376, 0.7131, 0.5884], ["Sn", 0.7626, 0.4413, 0.1128], ["O", 0.4321, 0.7992, 0.9135], ["O", 0.93, 0.1695, 0.3484], ["Sn", 0.5238, 0.9236, 0.5381], ["O", 0.4897, 0.9722, 0.1638], ["O", 0.306, 0.3669, 0.7122], ["Hf", 0.4705, 0.1392, 0.0762], ["O", 0.2892, 0.8488, 0.1554], ["O", 0.5443, 0.408, 0.4228], ["Sn", 0.3146, 0.6933, 0.5608], ["Sn", 0.9945, 0.5923, 0.5651], ["Hf", 0.1902, 0.5097, 0.8237], ["O", 0.829, 0.0198, 0.1397], ["O", 0.7825, 0.3375, 0.2594], ["O", 0.3182, 0.4232, 0.206], ["O", 0.9214, 0.0818, 0.5937], ["Hf", 0.6684, 0.4618, 0.5388], ["O", 0.167, 0.6751, 0.9111], ["O", 0.159, 0.1971, 0.861], ["O", 0.1033, 0.4728, 0.6465], ["O", 0.1928, 0.9056, 0.9113], ["O", 0.1238, 0.2095, 0.6136], ["O", 0.1368, 0.9511, 0.49], ["O", 0.1399, 0.6431, 0.2017], ["Hf", 0.7613, 0.7751, 0.4245], ["O", 0.328, 0.6121, 0.7275], ["Sn", 0.1167, 0.1545, 0.0318], ["Sn", 0.4345, 0.4541, 0.0584], ["O", 0.8074, 0.828, 0.6166], ["Sn", 0.238, 0.9055, 0.3305], ["Sn", 0.9798, 0.015, 0.2584], ["O", 0.8139, 0.8428, 0.8861], ["O", 0.0344, 0.4486, 0.8892], ["O", 0.9564, 0.1585, 0.9507], ["O", 0.6475, 0.1587, 0.1304], ["Sn", 0.2892, 0.5855, 0.2849], ["Sn", 0.4584, 0.7992, 0.0911], ["O", 0.2837, 0.1862, 0.0947], ["O", 0.5126, 0.9519, 0.7206], ["O", 0.7177, 0.6081, 0.4498], ["Sn", 0.8072, 0.7017, 0.7575], ["O", 0.1397, 0.3534, 0.3778], ["O", 0.3312, 0.1033, 0.7111], ["O", 0.071, 0.9908, 0.0939], ["O", 0.6406, 0.8228, 0.1011], ["O", 0.6581, 0.1145, 0.3554], ["Hf", 0.665, 0.9815, 0.2241], ["O", 0.0689, 0.8505, 0.2679], ["Hf", 0.132, 0.8092, 0.0651], ["Sn", 0.246, 0.0857, 0.5545], ["O", 0.9672, 0.5164, 0.3971], ["O", 0.782, 0.3325, 0.9679], ["Sn", 0.1301, 0.7946, 0.7714], ["O", 0.3701, 0.9798, 0.4587], ["O", 0.6135, 0.8771, 0.3801], ["Hf", 0.875, 0.4305, 0.8317], ["O", 0.4731, 0.2912, 0.9661], ["O", 0.6374, 0.7583, 0.7696], ["O", 0.5849, 0.4112, 0.1561], ["O", 0.5164, 0.5618, 0.9417], ["O", 0.7631, 0.6102, 0.1601], ["O", 0.9854, 0.6824, 0.7427], ["O", 0.4449, 0.218, 0.2463], ["Hf", 0.5031, 0.636, 0.784], ["Sn", 0.9709, 0.9073, 0.5552], ["Hf", 0.9577, 0.6488, 0.2495], ["O", 0.632, 0.0345, 0.9342], ["O", 0.1822, 0.0753, 0.2991], ["O", 0.9641, 0.7357, 0.0744], ["O", 0.7453, 0.3001, 0.5003], ["O", 0.8622, 0.9579, 0.4058], ["O", 0.9487, 0.7375, 0.4578], ["O", 0.8341, 0.5345, 0.661], ["O", 0.0354, 0.9417, 0.7236], ["O", 0.3146, 0.2286, 0.4607], ["O", 0.5822, 0.508, 0.6875], ["Hf", 0.9725, 0.3481, 0.2967], ["Hf", 0.2187, 0.3642, 0.5494], ["Hf", 0.2587, 0.2478, 0.2742], ["Sn", 0.787, 0.7391, 0.0354], ["O", 0.9025, 0.296, 0.7252], ["O", 0.2872, 0.4215, 0.9434], ["O", 0.4183, 0.6314, 0.1574], ["O", 0.31, 0.747, 0.3805], ["O", 0.8248, 0.7877, 0.2599], ["O", 0.9469, 0.4766, 0.1666], ["Hf", 0.6885, 0.9561, 0.7811], ["Hf", 0.605, 0.29, 0.3058], ["O", 0.6706, 0.0266, 0.5895], ["O", 0.4868, 0.7452, 0.5747], ["Hf", 0.333, 0.2472, 0.8443], ["O", 0.2829, 0.852, 0.6851], ["Sn", 0.7909, 0.1269, 0.4814], ["Sn", 0.3607, 0.9432, 0.8197], ["O", 0.0787, 0.2573, 0.1761], ["O", 0.3874, 0.0789, 0.9267], ["O", 0.8116, 0.0861, 0.8068], ["O", 0.7936, 0.5921, 0.9094]]}, "structure_after_r2scan": {"lattice_angstrom": [[11.418, -0.177, 0.303], [-0.177, 10.98, -0.086], [0.303, -0.086, 10.769]], "sites_fractional": [["Hf", 0.9916, 0.146, 0.7579], ["Hf", 0.7739, 0.1396, 0.9853], ["O", 0.285, 0.5309, 0.461], ["O", 0.1388, 0.7125, 0.586], ["Sn", 0.7661, 0.4476, 0.1168], ["O", 0.4268, 0.7984, 0.9047], ["O", 0.9214, 0.1483, 0.3231], ["Sn", 0.5233, 0.93, 0.5354], ["O", 0.4808, 0.9697, 0.16], ["O", 0.2853, 0.3622, 0.7212], ["Hf", 0.4678, 0.1389, 0.0668], ["O", 0.2861, 0.8419, 0.1451], ["O", 0.5787, 0.3729, 0.4469], ["Sn", 0.3149, 0.6949, 0.5592], ["Sn", 0.9976, 0.5964, 0.5699], ["Hf", 0.197, 0.5069, 0.831], ["O", 0.8057, 0.0085, 0.1269], ["O", 0.7741, 0.3272, 0.2509], ["O", 0.3224, 0.4255, 0.2088], ["O", 0.9237, 0.0874, 0.5905], ["Hf", 0.7005, 0.455, 0.54], ["O", 0.1659, 0.6799, 0.9039], ["O", 0.1505, 0.1898, 0.8628], ["O", 0.0963, 0.4785, 0.6563], ["O", 0.1895, 0.9095, 0.906], ["O", 0.1256, 0.2012, 0.6175], ["O", 0.1416, 0.956, 0.4886], ["O", 0.1386, 0.6348, 0.1974], ["Hf", 0.7626, 0.7797, 0.4334], ["O", 0.3335, 0.6063, 0.721], ["Sn", 0.1047, 0.1551, 0.0393], ["Sn", 0.4427, 0.4567, 0.0562], ["O", 0.8088, 0.8304, 0.6229], ["Sn", 0.2341, 0.9061, 0.3241], ["Sn", 0.9428, 0.9766, 0.243], ["O", 0.8027, 0.8439, 0.8976], ["O", 0.0423, 0.4497, 0.9053], ["O", 0.9495, 0.1551, 0.9607], ["O", 0.6367, 0.1584, 0.1292], ["Sn", 0.2816, 0.5885, 0.2805], ["Sn", 0.4564, 0.7962, 0.0825], ["O", 0.275, 0.2032, 0.0729], ["O", 0.5129, 0.9522, 0.7206], ["O", 0.7279, 0.6075, 0.4497], ["Sn", 0.8026, 0.7025, 0.7697], ["O", 0.123, 0.343, 0.3898], ["O", 0.3321, 0.1045, 0.7106], ["O", 0.0589, 0.9853, 0.0926], ["O", 0.6321, 0.8125, 0.1114], ["O", 0.658, 0.1176, 0.3599], ["Hf", 0.6453, 0.9835, 0.2198], ["O", 0.0709, 0.8466, 0.2673], ["Hf", 0.1336, 0.8056, 0.0598], ["Sn", 0.2556, 0.0914, 0.5503], ["O", 0.9715, 0.5174, 0.4026], ["O", 0.7877, 0.337, 0.9671], ["Sn", 0.1244, 0.7989, 0.7662], ["O", 0.3799, 0.985, 0.4572], ["O", 0.6207, 0.8739, 0.3804], ["Hf", 0.8933, 0.4389, 0.8371], ["O", 0.4737, 0.2932, 0.9611], ["O", 0.6385, 0.7585, 0.7663], ["O", 0.588, 0.4205, 0.1539], ["O", 0.5166, 0.5717, 0.935], ["O", 0.776, 0.6133, 0.1824], ["O", 0.9771, 0.6915, 0.7477], ["O", 0.4369, 0.2221, 0.2356], ["Hf", 0.5051, 0.6343, 0.769], ["Sn", 0.9729, 0.9145, 0.5542], ["Hf", 0.9637, 0.6429, 0.2528], ["O", 0.622, 0.0392, 0.9335], ["O", 0.2186, 0.0766, 0.2884], ["O", 0.9689, 0.7319, 0.0711], ["O", 0.8172, 0.3134, 0.4901], ["O", 0.8584, 0.9526, 0.4177], ["O", 0.9471, 0.7388, 0.4576], ["O", 0.8393, 0.5349, 0.6676], ["O", 0.0334, 0.9449, 0.7245], ["O", 0.3121, 0.2431, 0.4575], ["O", 0.5969, 0.5077, 0.682], ["Hf", 0.9585, 0.3392, 0.3108], ["Hf", 0.2059, 0.3643, 0.5537], ["Hf", 0.2504, 0.2538, 0.2687], ["Sn", 0.792, 0.7476, 0.057], ["O", 0.9134, 0.2974, 0.7352], ["O", 0.2954, 0.4303, 0.9494], ["O", 0.4173, 0.6329, 0.1573], ["O", 0.305, 0.7519, 0.3775], ["O", 0.838, 0.8071, 0.252], ["O", 0.9428, 0.4699, 0.1764], ["Hf", 0.6834, 0.9548, 0.7792], ["Hf", 0.5967, 0.2816, 0.2923], ["O", 0.674, 0.0298, 0.5899], ["O", 0.4844, 0.7479, 0.5709], ["Hf", 0.3214, 0.2449, 0.8575], ["O", 0.2811, 0.851, 0.677], ["Sn", 0.7971, 0.1297, 0.4784], ["Sn", 0.3571, 0.9402, 0.8144], ["O", 0.0803, 0.2661, 0.1826], ["O", 0.3812, 0.0749, 0.9259], ["O", 0.8108, 0.0824, 0.8074], ["O", 0.7955, 0.5925, 0.9258]]}, "run_times": ["r²SCAN and HSE06 on the channel's crystal in our DFT code (4 atoms): 11 s on 16 vCPUs (Intel Xeon).", "melt, quench and vibrations of the glass with PET-MAD, 6 runs (102 atoms): 1,471 to 1,591 s each on 4 vCPUs (AMD EPYC).", "r²SCAN relaxation of the glass in our DFT code, 6 runs (102 atoms): 178 to 935 s each on 16 vCPUs (AMD EPYC, Intel Xeon).", "levels of the glass in our DFT code, once with HSE06 and twice with dielectric-dependent PBE0, 6 runs (102 atoms): 383 to 2,407 s each on 16 vCPUs (AMD EPYC, Intel Xeon).", "melt and quench of the insulator on the channel with PET-MAD, 10 runs (285 atoms): 1,257 to 2,180 s each on 16 vCPUs (AMD EPYC).", "r²SCAN relaxation of the stack in our DFT code, 10 runs (375 atoms): 506 to 1,375 s each on 16 vCPUs (AMD EPYC, Intel Xeon)."]}